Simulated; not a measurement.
{"formula": "Sr2Cu3ZnSb4", "space_group": "P-4m2", "property": "Mössbauer parameters", "of": {"nucleus": "121Sb"}, "method": {"name": "r²SCAN", "program": "dft", "known_error": "In our tests its isomer shifts missed 16 measured ones by 0.5 mm/s on average, and its quadrupole couplings missed 83 measured ones of various elements, three of them Sb's, by 10% in the median."}, "notes": ["The parameters are for atoms at rest. Velocities are for the γ ray of 37.13 keV. The coupling is eQVzz, for the ground level's tabulated quadrupole moment Q of −543 mb (Stone, IAEA, INDC(NDS)-0833, 2021). A site's number counts its element's sites in the structure's order.", "The isomer shift is against InSb, from the density at the nucleus by a straight line that is fitted to the measured shifts of 16 sites. In our tests that line put InSb itself at +0.47 mm/s, and not at zero. How well it ranks similar crystals hasn't been tested.", "Spin–orbit coupling is left out, which can move the gradients at and beside Sb. In our tests it moved some heavy elements' by next to nothing, and Bi's in Bi₂Se₃ by over half."], "values": {"sites": {"Sb1": {"isomer_shift_mm_per_s": -1.16, "quadrupole_coupling_mm_per_s": 11.2, "Vzz_1e21_V_per_m2": -25.6, "asymmetry": 0, "Vzz_axis": "along c"}, "Sb2": {"isomer_shift_mm_per_s": -1.14, "quadrupole_coupling_mm_per_s": 11.74, "Vzz_1e21_V_per_m2": -26.8, "asymmetry": 0, "Vzz_axis": "along c"}, "Sb3": {"isomer_shift_mm_per_s": 1.76, "quadrupole_coupling_mm_per_s": -2.97, "Vzz_1e21_V_per_m2": 6.78, "asymmetry": 0.71, "Vzz_axis": "at right angles to c"}}, "mean_isomer_shift_mm_per_s": 0.31}, "structure": {"cell": {"a": 4.613, "c": 10.832}, "sites": [["Sr", "2g", 0, 0.5, 0.2478], ["Cu", "1a", 0, 0, 0], ["Cu", "2g", 0, 0.5, 0.6278], ["Zn", "1b", 0.5, 0.5, 0], ["Sb", "1c", 0.5, 0.5, 0.5], ["Sb", "1d", 0, 0, 0.5], ["Sb", "2g", 0, 0.5, 0.8649]], "relaxed_in": "r²SCAN", "starting_structure": "a calculated one from the Alexandria database"}, "ground_state": {"method": "r²SCAN", "program": "dft", "energy_above_hull_meV_per_atom": 21, "magnetic_order": "none"}, "notes_on_the_results": {"notes": ["By Löwdin's projections, Sb1's valence shell holds 1.69 s and 3.64 p electrons, of which the p orbital along the axis of Vzz holds 1.41 electrons, and the two across it 1.12 each on average; Sb2's valence shell holds 1.69 s and 3.65 p electrons, of which the p orbital along the axis of Vzz holds 1.42 electrons, and the two across it 1.11 each on average; Sb3's valence shell holds 1.58 s and 4.22 p electrons, of which the p orbital along the axis of Vzz holds 1.39 electrons, and the two across it 1.42 each on average. These counts move charge from anions to cations, so they compare only between sites with like neighbours, and to about 0.03 electron. In our tests such counts followed large changes of a gradient, but not always those of about 10%. In a few test crystals an s electron was worth about −19 mm/s of shift, and a p electron +1."]}, "run_times": {"this_property": ["r²SCAN single point with electric field gradients (10 atoms, 1,690 k-points): 33 s on 16 vCPUs (AMD EPYC).", "r²SCAN single point with electric field gradients (10 atoms, 784 k-points): 60 s on 4 vCPUs (AMD EPYC).", "r²SCAN single point (10 atoms, 384 k-points): 55 s on 4 vCPUs (AMD EPYC).", "Together these used 16 vCPU-minutes."]}}